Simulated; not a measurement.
{"formula": "Ce3FeInS7", "space_group": "P6_3", "property": "electric field gradients and quadrupole couplings", "method": {"name": "r²SCAN", "program": "dft", "known_error": "In our tests on 74 crystals, none a known magnet or with a U, 83 quadrupole couplings lay typically 10% from the measured ones, but small ones can be far off, and in four salts with nearly degenerate d orbitals Fe's Mössbauer splittings were mostly 1.6 to 3 times too large."}, "notes": ["The gradients are for atoms at rest. Vzz is the tensor's principal value of largest size. A coupling is the size of eQVzz/h, for the isotope's tabulated quadrupole moment Q (Stone, IAEA, INDC(NDS)-0833, 2021). A site's number counts its element's sites in the structure's order.", "Spin–orbit coupling is left out, which can move the gradients at and beside Ce and In. In our tests it moved some heavy elements' by next to nothing, and Bi's in Bi₂Se₃ by over half.", "The remaining notes are on the crystal's structure and ground state.", "r²SCAN leaves the 4f electron of trivalent Ce at the Fermi level, which can make an insulator a metal. A partly filled 4f shell has several states in r²SCAN, and a calculation can end in one that is up to 0.1 eV per atom above the lowest.", "Beside the open 4f shell of trivalent Ce, Eu or Yb, the gap in r²SCAN usually opens at the 4f levels, and was 4 to 8 times too narrow in our tests on five oxides.", "r²SCAN can choose the wrong magnetic order, or give one to a crystal that really has none."], "caution": "Some of these results are doubtful; see the notes after them.", "structure": {"cell": {"a": 10.053, "c": 6.337}, "sites": [["Ce", "6c", 0.1499, 0.3733, 0], ["Fe", "2a", 0, 0, 0.3177], ["In", "2b", "1/3", "2/3", 0.4296], ["S", "2b", "1/3", "2/3", 0.8092], ["S", "6c", 0.081, 0.5671, 0.2602], ["S", "6c", 0.0962, 0.2287, 0.5794]], "relaxed_in": "r²SCAN", "starting_structure": "a measured one from the Crystallography Open Database"}, "values": {"sites": {"Ce": {"Vzz_1e21_V_per_m2": null}, "Fe": {"Vzz_1e21_V_per_m2": 14.9, "asymmetry": 0.21}, "In": {"Vzz_1e21_V_per_m2": -2.61, "asymmetry": 0.21, "Vzz_axis": "along c (towards a neighbouring S)", "isotope": "115In", "quadrupole_coupling_size_MHz": 48.7, "highest_NQR_line_MHz": 8.08}, "S1": {"Vzz_1e21_V_per_m2": 8.43, "asymmetry": 0.01, "isotope": "33S", "quadrupole_coupling_size_MHz": 14.2, "highest_NQR_line_MHz": 7.08}, "S2": {"Vzz_1e21_V_per_m2": 6.99, "asymmetry": 0.15, "isotope": "33S", "quadrupole_coupling_size_MHz": 11.7, "highest_NQR_line_MHz": 5.89}, "S3": {"Vzz_1e21_V_per_m2": -4.08, "asymmetry": 0.42, "isotope": "33S", "quadrupole_coupling_size_MHz": 6.84, "highest_NQR_line_MHz": 3.52}}}, "ground_state": {"method": "r²SCAN", "program": "dft", "energy_above_hull_meV_per_atom": 20, "magnetic_order": "ferrimagnetic", "kind_of_order_is_decided_in_this_method": false}, "notes_on_the_results": {"notes": ["In 10²¹ V/m², Vzz comes out as −9.94 (asymmetry 0.81) at Ce. That isn't given as a value, since the f shell may be partly filled, and this calculation can't be relied on for which of its orbitals are filled.", "By Löwdin's projections, In's p orbital along the axis of Vzz holds 0.55 electrons, and the two across it 0.53 each on average. These counts move charge from anions to cations, so they compare only between sites with like neighbours, and to about 0.03 electron. In our tests an imbalance of under 0.2 electron followed the gradient poorly.", "The gradients are those of the magnetic state, whose order, uneven filling of the orbitals or slight distortion can give a site a gradient or an asymmetry that the structure's symmetry forbids. Where it makes a site's atoms differ, the largest is given. Vzz runs from −9.94 to −8.61 at Ce, from +14.0 to +14.9 at Fe and from −4.08 to −3.10 at S3. An NQR line leaves out the hyperfine field of that order, which would split it.", "Where the asymmetry is near 1, Vzz's sign and axis say little.", "The remaining notes are on the crystal's structure and ground state.", "One compound that might be among its lowest competing phases, Ce₃InS₆ (structure by analogy, space group Pnnm, with 40 atoms in its primitive cell), went uncalculated, so the energy above the hull may be too low.", "The magnetic order is undecided, since the runs disagree on how the lowest states rank.", "In its magnetic order, a distortion strains the crystal by up to 0.4% and shifts atoms by up to 0.04 Å, which is averaged out in the structure that is given."]}, "run_times": {"this_property": ["r²SCAN single point with electric field gradients (24 atoms, 80 k-points, spin-polarised): 70 min on 16 vCPUs (AMD EPYC).", "r²SCAN single point (24 atoms, 80 k-points, spin-polarised): 69 min on 16 vCPUs (AMD EPYC).", "Together these used 37 vCPU-hours."]}}